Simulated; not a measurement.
{"formula": "MgAs2O4", "space_group": "P4_2/mbc", "property": "Bader charges", "method": {"name": "r²SCAN, with Bader's analysis of the density", "program": "our DFT code", "known_error": "In our tests on over 100 crystals, our DFT code's and VASP's mean charges of an element differed by 0.01 e in the median, and by about 0.3 e at most, in perchlorates, where our DFT code's match a calculation with all the electrons."}, "notes": ["Sites are numbered by element in the order of the structure's list, and are given only where an element's atoms differ by 0.05 e or more.", "A Bader charge is not an oxidation state: in a salt it's usually smaller, and in an alloy it also counts how the atoms share the space.", "Our own script averages the atoms' charges, and gives any maximum of the density on a bond between two like atoms of a non-metal or metalloid to those atoms.", "The remaining notes are on the crystal's structure and ground state.", "The gap in r²SCAN is typically 20 to 30% too narrow, by our tests."], "caution": "The crystal's structure or ground state is in some doubt; see the notes after the results.", "structure": {"cell": {"a": 8.304, "c": 5.684}, "sites": [["Mg", "4d", 0, 0.5, 0.25], ["As", "8h", 0.1709, 0.187, 0], ["O", "8g", 0.1838, 0.6838, 0.25], ["O", "8h", 0.1313, 0.3907, 0]], "relaxed_in": "r²SCAN", "starting_structure": "a calculated one from the Alexandria database"}, "values": {"mean_charges_e": {"Mg": 1.76, "As": 1.79, "O": -1.34}, "charges_of_unlike_sites_e": {"O1": -1.28, "O2": -1.4}, "mean_basin_volumes_Å3": {"Mg": 4.4, "As": 18.7, "O": 14.0}}, "ground_state": {"method": "r²SCAN", "program": "our DFT code", "energy_above_hull_meV_per_atom": 0, "magnetic_order": "none"}, "notes_on_the_results": {"notes": ["The remaining notes are on the crystal's structure and ground state.", "Learned potentials relaxed some other structures of this formula and put them higher, and DFT didn't calculate them, so one may still be lower."]}, "run_times": {"this_property": ["Our DFT code, r²SCAN single point with Bader charges (28 atoms, 175 k-points): 13 s on 16 vCPUs (AMD EPYC)."]}}